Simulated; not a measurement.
{"formula": "Sc4Rh12P", "space_group": "Im-3m", "property": "electric field gradients and quadrupole couplings", "method": {"name": "r²SCAN", "program": "dft", "known_error": "In our tests on 74 crystals, 83 quadrupole couplings of various elements lay typically 10% from the measured ones, and within 25% four times in five, though small ones can be far off."}, "notes": ["The gradients are for atoms at rest. Vzz is the tensor's principal value of largest size. A coupling is the size of eQVzz/h, for the isotope's tabulated quadrupole moment Q (Stone, IAEA, INDC(NDS)-0833, 2021). A site's number counts its element's sites in the structure's order."], "caution": "Some of these results are doubtful; see the notes after them.", "structure": {"cell": {"a": 7.983}, "sites": [["Sc", "8c", 0.25, 0.25, 0.25], ["Rh", "12d", 0.25, 0, 0.5], ["Rh", "12e", 0.2747, 0, 0], ["P", "2a", 0, 0, 0]], "relaxed_in": "r²SCAN", "starting_structure": "a guess, made by putting other elements into another crystal's structure, and relaxing or resizing it with learned potentials"}, "values": {"sites": {"Sc": {"Vzz_1e21_V_per_m2": 0.68, "asymmetry": 0.0, "Vzz_axis": "along ⟨111⟩", "isotope": "45Sc", "quadrupole_coupling_size_MHz": 3.62, "highest_NQR_line_MHz": 0.776}, "Rh1": {"Vzz_1e21_V_per_m2": -6.53, "asymmetry": 0.0}, "Rh2": {"Vzz_1e21_V_per_m2": -0.68, "asymmetry": 0.0}, "P": {"Vzz_1e21_V_per_m2": 0.0}}}, "ground_state": {"method": "r²SCAN", "program": "dft", "energy_above_hull_meV_per_atom": 4, "magnetic_order": "none"}, "notes_on_the_results": {"notes": ["Among the atoms of Sc, Vzz lies along 4 different directions.", "At Rh1 and Rh2, a coarser mesh of k-points may change the gradient by up to a quarter, or by 0.04 × 10²¹ V/m² where it is small."]}, "run_times": {"this_property": ["r²SCAN single point with electric field gradients, 2 runs (17 atoms): 22 s (7×7×7 k-mesh) and 32 s (9×9×9 k-mesh) on 4 vCPUs (Intel Xeon)."]}}